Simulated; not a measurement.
{"material": "amorphous SiO₂/largely crystalline HfO₂ with an oxide layer of 50% Ga and 50% Lu", "family": "dipole layers between amorphous silica and largely crystalline hafnia", "design": {"dopant": "Ga", "codopant": "Lu", "share": 50}, "added_cations_1e14_per_cm2": {"Ga": 3.63, "Lu": 3.63}, "method": "Learned potentials made this structure. NEP89 quenched the two films, and PET-MAD relaxed them, and then, with every mass set to 25 u, melted the middle of the stack at 5000 K, held it at 3200 K for 4.5 ps, cooled it to 1400 K in 9 ps and then to 100 K, and relaxed it. r²SCAN at 500 eV (PAW, Γ point, dipole correction) then relaxed it for up to 12 steps, towards 0.12 eV/Å. Atoms tagged 0 stayed where the potentials put them, and those tagged 2 moved as one body. The undoped stacks' and crystalline oxides' values were calculated beforehand in the DFT code, with the same PAW files. A threshold shift is the vacuum step of a blank, which is the same stack with a layer of HfO₂, less this stack's.", "check_against_measurements": "This method missed its check: for six elements, differences between mean shifts were 0.32 V off, where 0.25 was allowed and predicting no change gives 0.44. That supports a large change's direction, and not its size. The other quantities are unchecked. No measured shift was compared for Ga. No measured shift was compared for Lu.", "limits": "There is no silicon channel, gate metal or fixed charge, and the layer was put at the interface by hand. The potentials have no explicit long-range electrostatics. PET-MAD's energies favour large dipoles more than r²SCAN's do, so it probably exaggerates differences between layers. The slab's free faces can set its gap. The melt's height is fixed by an assumed volume for each oxide, which the added thickness mostly repeats.", "note": "This is one small glass. Its step scatters from glass to glass by 0.6 to 1.2 V, depending on the layer, so only the mean of many is a prediction. A state's shares are as the DFT code divides it among the atoms, and another division would give other shares.", "zero_of_the_shifts": "The blank only adds HfO₂ to HfO₂, which should shift nothing, yet its vacuum step lies 0.26 ± 0.05 V from that of the stack with no layer, for an unknown cause. So the zero of these shifts is unsure by about that much, and those from the blank were mostly more negative than the measured ones.", "threshold_shift_of_all_cells_V": {"mean": 0.022, "standard_error": 0.071, "cells": 127, "mean_from_the_stack_with_no_layer": 0.288}, "r2SCAN": {"vacuum_step_hafnia_less_silica_eV": -0.905, "slab_gap_eV": 3.79, "highest_filled_state_shares": {"Si": 0.0, "O": 0.94, "Hf": 0.04, "Lu": 0.01, "Ga": 0.01}, "lowest_empty_state_shares": {"Si": 0.01, "O": 0.47, "Hf": 0.48, "Lu": 0.01, "Ga": 0.03}, "threshold_shift_V": -1.117, "largest_force_left_eV_per_angstrom": 0.095, "dopants": {"Ga": {"effective_coordination_number": 3.63, "oxygen_bond_angstrom": 1.837, "share_of_its_oxygens_on_Si": 0.57, "share_of_its_oxygens_on_Hf": 0.5}, "Lu": {"effective_coordination_number": 4.92, "oxygen_bond_angstrom": 2.202, "share_of_its_oxygens_on_Si": 0.33, "share_of_its_oxygens_on_Hf": 0.67}}, "Si_O_Si_bridges": 42, "oxygens_on_one_Si": 12, "O_O_bonds": 0}, "structure_from_the_learned_potentials": {"cell_angstrom": [10.5, 10.5, 29.0], "elements": "Si O Si O Si O Si Si O O O Si O Si O O O Si O O O O Si O Si O O O O Si O O O O O O Si Si Si Si Si O O O O O Si O O O O O O O O O Si O O O Si Si O O O Si O Si O O Si Si O O Hf Hf O O Hf O Hf O O O O Hf Hf O Hf O Hf O O Hf O O O O O Hf O Hf O O O O Hf O O O O Hf O O Hf O O Hf Hf O O Hf O Hf Hf O Hf O O O Hf O O O Hf O O O O O O Hf Hf O O Lu O Ga O Lu O O O Ga Lu Lu O O Ga O O Ga O O", "tags": "01010000111111011111110110011001001011101000011110000010000101001101001012122112212112211222111221112121111122121111221112221212122122122212122211111111111111111111", "positions_angstrom": [[3.743, 9.258, 7.412], [3.871, 2.717, 11.42], [0.996, 9.025, 6.571], [3.068, 4.416, 9.654], [5.669, 6.847, 7.578], [3.729, 0.395, 7.626], [1.188, 6.043, 6.251], [9.689, 3.949, 6.02], [2.251, 7.832, 13.062], [0.396, 1.397, 13.923], [5.438, 3.699, 13.428], [8.556, 0.28, 9.106], [1.25, 9.041, 10.762], [1.889, 5.242, 10.389], [6.398, 7.084, 9.004], [4.261, 3.908, 16.281], [3.928, 1.606, 13.777], [4.931, 4.486, 14.898], [0.414, 4.646, 10.019], [8.379, 9.113, 8.763], [3.816, 8.851, 15.624], [2.175, 5.102, 11.998], [3.985, 4.706, 6.373], [7.222, 10.021, 13.011], [9.624, 2.492, 13.672], [5.349, 4.508, 5.447], [6.988, 3.467, 7.281], [8.405, 0.365, 10.731], [8.06, 6.394, 18.62], [10.188, 5.199, 8.686], [9.614, 4.097, 7.647], [8.473, 1.862, 12.777], [8.946, 6.193, 8.97], [3.477, 3.138, 6.611], [1.881, 6.825, 10.004], [4.702, 2.614, 8.693], [4.87, 2.286, 12.663], [8.677, 6.953, 12.218], [4.386, 3.516, 10.021], [4.295, 1.884, 7.308], [7.544, 0.786, 12.055], [2.595, 9.152, 6.263], [4.532, 5.652, 7.623], [8.241, 4.316, 5.315], [0.747, 9.041, 8.182], [5.707, 4.292, 10.497], [0.903, 8.258, 12.15], [8.078, 7.767, 10.936], [10.329, 7.046, 12.025], [8.18, 1.117, 6.276], [0.695, 7.567, 5.904], [9.844, 1.242, 8.286], [0.072, 10.287, 6.083], [0.232, 5.026, 5.434], [0.319, 9.43, 13.066], [2.716, 5.594, 5.848], [6.854, 4.629, 6.129], [5.634, 1.477, 6.496], [7.288, 1.22, 8.687], [6.081, 1.495, 11.928], [9.772, 1.103, 6.634], [7.865, 9.153, 14.232], [5.046, 8.304, 7.076], [3.22, 8.6, 8.805], [7.927, 5.53, 12.249], [7.979, 7.549, 9.342], [6.85, 6.189, 6.639], [1.728, 8.345, 9.37], [0.929, 5.877, 7.862], [10.278, 2.436, 5.836], [0.12, 10.35, 14.352], [7.044, 1.832, 7.191], [4.628, 8.356, 19.942], [3.011, 3.093, 21.673], [5.614, 10.228, 19.552], [1.762, 6.585, 23.259], [5.865, 4.84, 23.683], [6.899, 8.754, 15.417], [1.37, 9.437, 19.838], [0.615, 4.836, 23.685], [1.762, 3.087, 23.259], [7.178, 8.841, 19.571], [8.26, 3.087, 21.673], [9.028, 2.673, 15.171], [0.653, 5.223, 17.71], [9.674, 8.335, 22.155], [7.012, 3.088, 23.26], [8.986, 5.677, 15.934], [1.558, 0.773, 17.507], [0.618, 8.336, 23.679], [4.424, 8.339, 22.155], [5.539, 10.089, 21.869], [1.274, 4.896, 20.318], [2.364, 5.16, 16.456], [4.98, 6.554, 12.302], [0.617, 1.338, 23.682], [8.259, 6.591, 21.672], [9.635, 1.546, 20.022], [1.628, 7.509, 19.594], [4.102, 8.344, 17.563], [3.058, 4.841, 23.631], [7.855, 2.956, 19.524], [0.288, 6.584, 21.869], [1.771, 1.238, 19.488], [1.665, 6.766, 15.567], [0.175, 10.004, 18.34], [6.442, 6.923, 19.588], [3.407, 1.423, 16.943], [0.29, 3.088, 21.869], [3.009, 10.087, 21.671], [2.649, 9.564, 18.262], [9.675, 4.836, 22.156], [4.713, 5.329, 20.062], [6.27, 1.764, 15.826], [8.761, 10.214, 19.218], [8.394, 0.243, 17.399], [8.309, 1.341, 23.631], [1.761, 10.086, 23.256], [4.367, 2.741, 18.272], [7.158, 1.032, 19.651], [4.488, 1.383, 19.9], [9.675, 1.338, 22.155], [5.867, 1.338, 23.684], [7.011, 6.588, 23.258], [0.816, 3.067, 19.549], [3.059, 8.338, 23.63], [2.848, 5.851, 19.613], [3.059, 1.34, 23.624], [9.859, 8.516, 20.094], [8.306, 4.839, 23.628], [4.424, 4.839, 22.156], [9.435, 4.341, 19.927], [8.31, 8.338, 23.631], [8.259, 10.089, 21.674], [9.895, 4.121, 16.483], [5.538, 3.088, 21.87], [3.01, 6.588, 21.672], [5.868, 8.341, 23.682], [8.466, 3.124, 17.616], [0.286, 10.087, 21.869], [5.739, 7.162, 17.775], [4.427, 1.338, 22.153], [7.013, 10.088, 23.26], [5.538, 6.59, 21.868], [5.274, 10.034, 17.636], [1.911, 3.389, 13.487], [8.426, 7.768, 13.593], [2.179, 8.346, 15.003], [1.203, 3.861, 15.404], [4.761, 0.45, 15.598], [1.245, 9.953, 15.468], [3.254, 6.491, 17.726], [3.428, 5.066, 14.331], [7.918, 1.703, 16.468], [10.148, 6.352, 19.31], [7.276, 6.772, 16.291], [9.099, 10.105, 14.801], [6.103, 3.465, 18.793], [3.339, 6.285, 12.87], [6.029, 5.573, 15.146], [0.51, 2.465, 17.614], [6.158, 5.231, 11.99], [10.431, 3.666, 12.993], [2.785, 3.894, 18.553]]}, "structure_after_r2SCAN": {"cell_angstrom": [10.5, 10.5, 29.0], "elements": "Si O Si O Si O Si Si O O O Si O Si O O O Si O O O O Si O Si O O O O Si O O O O O O Si Si Si Si Si O O O O O Si O O O O O O O O O Si O O O Si Si O O O Si O Si O O Si Si O O Hf Hf O O Hf O Hf O O O O Hf Hf O Hf O Hf O O Hf O O O O O Hf O Hf O O O O Hf O O O O Hf O O Hf O O Hf Hf O O Hf O Hf Hf O Hf O O O Hf O O O Hf O O O O O O Hf Hf O O Lu O Ga O Lu O O O Ga Lu Lu O O Ga O O Ga O O", "tags": "01010000111111011111110110011001001011101000011110000010000101001101001012122112212112211222111221112121111122121111221112221212122122122212122211111111111111111111", "positions_angstrom": [[3.743, 9.258, 7.412], [3.94, 2.818, 11.391], [0.996, 9.025, 6.571], [3.08, 4.446, 9.583], [5.669, 6.847, 7.578], [3.729, 0.395, 7.626], [1.188, 6.043, 6.251], [9.689, 3.949, 6.02], [2.409, 7.917, 12.899], [0.558, 1.424, 13.696], [5.63, 3.786, 13.285], [8.571, 0.273, 9.067], [1.269, 9.104, 10.716], [1.915, 5.273, 10.344], [6.398, 7.084, 9.004], [4.532, 4.074, 16.133], [4.124, 1.681, 13.69], [5.156, 4.621, 14.732], [0.445, 4.652, 9.999], [8.369, 9.117, 8.693], [3.988, 8.981, 15.469], [2.29, 5.177, 11.926], [3.985, 4.706, 6.373], [7.274, 10.156, 12.94], [9.814, 2.552, 13.468], [5.349, 4.508, 5.447], [6.988, 3.467, 7.281], [8.5, 0.355, 10.679], [8.317, 6.58, 18.379], [10.188, 5.199, 8.686], [9.614, 4.097, 7.647], [8.598, 1.964, 12.628], [8.946, 6.193, 8.97], [3.477, 3.138, 6.611], [1.867, 6.855, 9.971], [4.702, 2.614, 8.693], [5.024, 2.378, 12.564], [8.768, 7.012, 12.17], [4.42, 3.589, 9.971], [4.295, 1.884, 7.308], [7.642, 0.883, 11.956], [2.595, 9.152, 6.263], [4.532, 5.652, 7.623], [8.241, 4.316, 5.315], [0.747, 9.041, 8.182], [5.758, 4.36, 10.39], [0.997, 8.273, 12.091], [8.14, 7.824, 10.895], [10.411, 7.071, 11.973], [8.18, 1.117, 6.276], [0.695, 7.567, 5.904], [9.844, 1.242, 8.286], [0.072, 10.287, 6.083], [0.232, 5.026, 5.434], [0.406, 9.406, 13.032], [2.716, 5.594, 5.848], [6.854, 4.629, 6.129], [5.634, 1.477, 6.496], [7.288, 1.22, 8.687], [6.198, 1.607, 11.76], [9.772, 1.103, 6.634], [7.97, 9.292, 14.127], [5.046, 8.304, 7.076], [3.22, 8.6, 8.805], [8.039, 5.581, 12.177], [7.988, 7.564, 9.317], [6.85, 6.189, 6.639], [1.73, 8.369, 9.359], [0.929, 5.877, 7.862], [10.278, 2.436, 5.836], [0.254, 10.423, 14.24], [7.044, 1.832, 7.191], [4.878, 8.52, 19.722], [3.257, 3.277, 21.448], [5.873, 10.41, 19.355], [2.008, 6.769, 23.035], [6.111, 5.024, 23.459], [7.0, 8.924, 15.317], [1.625, 9.617, 19.641], [0.862, 5.02, 23.461], [2.009, 3.271, 23.035], [7.429, 9.006, 19.369], [8.506, 3.271, 21.449], [9.287, 2.75, 14.987], [0.867, 5.386, 17.475], [9.92, 8.519, 21.931], [7.258, 3.272, 23.035], [9.195, 5.765, 15.663], [1.844, 0.965, 17.329], [0.864, 8.52, 23.455], [4.671, 8.523, 21.93], [5.785, 10.273, 21.645], [1.529, 5.081, 20.114], [2.582, 5.286, 16.269], [5.101, 6.638, 12.103], [0.864, 1.522, 23.458], [8.505, 6.774, 21.448], [9.888, 1.725, 19.812], [1.889, 7.692, 19.362], [4.33, 8.492, 17.411], [3.304, 5.025, 23.407], [8.12, 3.128, 19.318], [0.534, 6.768, 21.645], [2.042, 1.424, 19.307], [1.862, 6.859, 15.329], [0.443, 10.208, 18.158], [6.702, 7.096, 19.38], [3.702, 1.588, 16.767], [0.536, 3.272, 21.645], [3.255, 10.271, 21.447], [2.914, 9.761, 18.087], [9.921, 5.02, 21.932], [4.956, 5.493, 19.844], [6.502, 1.934, 15.652], [9.021, 10.379, 19.013], [8.625, 0.356, 17.191], [8.555, 1.525, 23.406], [2.007, 10.27, 23.032], [4.636, 2.95, 18.075], [7.422, 1.205, 19.42], [4.761, 1.568, 19.679], [9.921, 1.522, 21.931], [6.113, 1.522, 23.46], [7.257, 6.772, 23.034], [1.084, 3.238, 19.366], [3.306, 8.522, 23.405], [3.095, 6.026, 19.402], [3.305, 1.523, 23.4], [10.114, 8.687, 19.876], [8.552, 5.023, 23.403], [4.671, 5.023, 21.932], [9.689, 4.533, 19.712], [8.556, 8.522, 23.407], [8.505, 10.273, 21.45], [10.126, 4.243, 16.273], [5.785, 3.272, 21.646], [3.256, 6.772, 21.448], [6.114, 8.524, 23.458], [8.724, 3.245, 17.417], [0.532, 10.271, 21.645], [5.965, 7.287, 17.585], [4.673, 1.522, 21.929], [7.259, 10.272, 23.036], [5.784, 6.774, 21.644], [5.534, 10.157, 17.452], [2.123, 3.409, 13.329], [8.499, 7.876, 13.519], [2.351, 8.479, 14.876], [1.433, 3.963, 15.213], [5.062, 0.524, 15.454], [1.394, 10.073, 15.351], [3.465, 6.657, 17.493], [3.647, 5.161, 14.177], [8.155, 1.831, 16.285], [10.408, 6.532, 19.084], [7.513, 6.893, 16.108], [9.212, 10.248, 14.652], [6.381, 3.663, 18.59], [3.483, 6.381, 12.743], [6.243, 5.732, 14.908], [0.781, 2.639, 17.436], [6.276, 5.301, 11.871], [10.651, 3.689, 12.77], [3.026, 4.078, 18.335]]}, "run_times": ["melt and quench of 2 cells with the learned potential PET-MAD, 64 runs (164 atoms): 2,019 to 6,539 s each on 4 vCPUs (AMD EPYC, Intel Xeon).", "r²SCAN relaxation, 128 runs (164 atoms): 152 to 1,283 s each on 16 vCPUs (AMD EPYC, Intel Xeon).", "HSE06 single point, 3 runs (164 atoms): 629 to 732 s each on 16 vCPUs (AMD EPYC)."]}